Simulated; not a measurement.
{"formula": "FeSi", "space_group": "P2_13", "property": "a magnetic insulator's quasiparticle gap, and each spin's band edges", "method": {"name": "spin-polarised G₀W₀, starting from the crystal as relaxed in HSE06", "program": "VASP 6.6.1", "settings": {"start": "r²SCAN+U"}, "in_general": "One step of many-body perturbation theory corrects each spin's band edges, in the ground state's magnetic order. Multiplets and phonons are left out, as is spin–orbit coupling unless named. Against 15 magnets' measured, mostly optical gaps, G₀W₀ from r²SCAN missed by 0.35 eV on average. From HSE06 it was near for Mn²⁺, and otherwise 0.8–1.8 eV too wide. In one more, nearly gapless in r²SCAN, both were far too narrow. VASP calculates every self-energy. Our own scripts extrapolate its results in mesh and basis, carry the basis's effect from state to state by a fit, interpolate between k-points, and add spin–orbit shifts from r²SCAN+U, or else PBEsol+U."}, "values": {"band_gap_by_G₀W₀_from_r²SCAN+U_in_eV": null, "least_direct_gap_within_one_spin_by_G₀W₀_from_r²SCAN+U_in_eV": null, "splitting_of_the_conduction_edge_between_the_spins_by_G₀W₀_from_r²SCAN+U_in_eV": null, "splitting_of_the_valence_edge_between_the_spins_by_G₀W₀_from_r²SCAN+U_in_eV": null, "edges_in_opposite_spins_by_G₀W₀_from_r²SCAN+U": null, "band_gap_of_the_r²SCAN+U_run_from_which_G₀W₀_starts_in_eV": null, "margin_from_the_conduction_edge_up_to_the_lowest_empty_d_level_by_G₀W₀_from_r²SCAN+U_in_eV": null, "band_gap_by_G₀W₀_from_r²SCAN+U_with_spin–orbit_coupling_in_eV": null, "splitting_of_the_conduction_edge_between_the_spins_by_G₀W₀_from_r²SCAN+U_with_spin–orbit_coupling_in_eV": null, "margin_from_the_conduction_edge_up_to_the_lowest_empty_d_level_by_G₀W₀_from_r²SCAN+U_with_spin–orbit_coupling_in_eV": null}, "structure": {"cell": {"a": 4.502}, "sites": [["Fe", "4a", 0.1115, 0.1115, 0.1115], ["Si", "4a", 0.4037, 0.4037, 0.4037]], "relaxed_in": "HSE06", "starting_structure": "a calculated one from the Materials Project"}, "notes_on_the_results": {"notes": ["G₀W₀ from r²SCAN+U: no result, since VASP's run in r²SCAN+U ended with no gap, and so would screen the crystal as a metal."]}, "run_times": {"this_calculation": ["VASP, ground state for G₀W₀, unfinished (16 atoms, 4 k-points): 8.2 min on 16 vCPUs (Intel Xeon)."]}}